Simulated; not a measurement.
{"formula": "Sr3Ta2VO9", "space_group": "P-3m1", "property": "magnetic ground state among collinear orders", "method": {"name": "r²SCAN+U (U = 1 eV on V)", "program": "dft", "known_error": "On oxides and halides with a U in our tests, it told rightly whether a magnet has a net moment or is an antiferromagnet in 158 of 184, missed measured ordered moments by 0.3 μB on average, and gave an order to 10 of 11 that really have none. Its competing phases and elements may have used one too. Put on one zero, their energies agreed within 0.13 meV per atom in nine of ten, but about one magnetic run in fifty ended in another state."}, "notes": ["The moments are spins alone, and a site's is that within a sphere whose radius is about 0.4 of its atom's shortest bond.", "The values with spin–orbit coupling rest on a further run, with no atom moved and the spins started along c. All the others leave it out.", "In our tests on oxides, the gap in r²SCAN with a U missed measured ones by 0.5 eV on average, and was about as often too wide as too narrow."], "caution": "Some of these results are doubtful; see the notes after them.", "values": {"magnetic_order": "antiferromagnetic", "kind_of_order_is_decided_in_this_method": true, "net_moment_μB_per_formula_unit": 0.0, "site_moments_μB": {"V": [1.97, -1.97]}, "with_spin_orbit": {"sizes_of_spin_moments_μB": {"V": 1.96}}, "without_it_on_the_same_k_points": {"sizes_of_spin_moments_μB": {"V": 1.97}}, "list_of_orders": [{"order": "the ground state's order (spins opposed in 2/3 of the V–V pairs at 5.67 Å and none at 6.98 Å)", "energy_meV_per_magnetic_atom": -62}, {"order": "spins opposed in 2/3 of the V–V pairs at 5.67 Å and all at 6.98 Å", "energy_meV_per_magnetic_atom": -57}, {"order": "spins opposed in none of the V–V pairs at 5.67 Å and all at 6.98 Å", "energy_meV_per_magnetic_atom": -14.3}, {"order": "parallel spins", "energy_meV_per_magnetic_atom": 0}]}, "structure": {"cell": {"a": 5.664, "c": 6.97}, "sites": [["Sr", "1a", 0, 0, 0], ["Sr", "2d", "1/3", "2/3", 0.3393], ["Ta", "2d", "1/3", "2/3", 0.8236], ["V", "1b", 0, 0, 0.5], ["O", "3e", 0.5, 0, 0], ["O", "6i", 0.1694, 0.8306, 0.6724]], "relaxed_in": "r²SCAN+U (U = 1 eV on V)", "starting_structure": "a calculated one from the Alexandria database"}, "ground_state": {"method": "r²SCAN+U", "program": "dft", "energy_above_hull_meV_per_atom": 0}, "notes_on_the_results": {"notes": ["By their coarse meshes of k-points, the list's energies can be several meV off.", "The lowest calculated mixture of competing phases rests on the fitted energy of V, with which that metal's compounds are usually off by 0.1 eV for each of its atoms, and seldom by over 0.3. Alloys and other metal-rich compounds of V are left out in r²SCAN+U, and one of them might lower the mixture.", "Spins are opposed in 2/3 of the V–V pairs at 5.66 Å and in none at 6.97 Å. The spins form alternating (100) layers, 4.9 Å apart.", "This is the lowest state found from five collinear starts. The list's distances and energies, per V, are from rougher runs with fewer k-points, on the structure relaxed from parallel spins. With the two compared states relaxed and with the full k-points, this state lies 64 meV per V below parallel spins. The list leaves out the state without moments, which lies at +1929.", "By our own fit to the orders' energies, the V–V pairs at 5.67 Å favour opposed spins, yet this order has 1/3 of them parallel. So a non-collinear order, which this search leaves out, is likely to be lower."]}}